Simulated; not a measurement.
{"formula": "CuCd(SeO3)2", "space_group": "P2_1/c", "property": "the gap and the moments in a hybrid functional", "method": {"name": "a hybrid functional, starting from the crystal as relaxed in r²SCAN", "program": "dft", "settings": {"hybrid": "B3LYP"}, "run_in": "B3LYP", "as_run": ["The DFT code calculated the crystal as relaxed in r²SCAN, with no atom moved and in its magnetic order, in B3LYP, which has 20% exact exchange at every range, with parameters fitted to molecules."], "in_general": "Bands and any moments are made self-consistent in the hybrid from the ground state's magnetic order, with atoms held and without spin–orbit coupling. The less a crystal screens, the more exact exchange it needs. In our tests against 125 nonmagnetic solids' measured gaps, HSE06 was mostly nearer where PBE0 gave under 5 eV, which averaged 0.5 too wide. PBE0 was nearer above. Beyond 6.5 eV both fell short. The DFT code gives the levels and the moments, and our own scripts find the band edges among them."}, "notes": ["The DFT code calculated the crystal as relaxed in r²SCAN, with no atom moved and in its magnetic order, in B3LYP, which has 20% exact exchange at every range, with parameters fitted to molecules."], "structure": {"cell": {"a": 7.495, "b": 10.497, "c": 7.285, "beta": 93.77}, "sites": [["Cu", "4e", 0.1842, 0.0837, 0.4755], ["Cd", "4e", 0.241, 0.0466, 0.0173], ["Se", "4e", 0.0657, 0.7217, 0.7471], ["Se", "4e", 0.4437, 0.6044, 0.1962], ["O", "4e", 0.0417, 0.6244, 0.9314], ["O", "4e", 0.0422, 0.6135, 0.5718], ["O", "4e", 0.141, 0.2063, 0.2726], ["O", "4e", 0.2842, 0.0134, 0.7101], ["O", "4e", 0.3678, 0.012, 0.3315], ["O", "4e", 0.4797, 0.633, 0.4236]], "relaxed_in": "r²SCAN", "starting_structure": "a measured one from the Crystallography Open Database"}, "values": {"band_gap_by_B3LYP_in_eV": 3.96}, "notes_on_the_results": {"notes": ["Band gap (B3LYP): 3.96 eV, direct. That is in the zone of the magnetic cell, which is twice as large as the crystal's primitive cell and folds its bands. r²SCAN's own gap is 1.74 eV, and direct.", "Moments in B3LYP: Cu 0.72 (0.68 before) μB, with a net moment of 0.00 μB per formula unit."]}, "run_times": {"this_calculation": ["B3LYP single point with band energies (80 atoms, 4 k-points, bands at 1 k-point, spin-polarised): 2.1 min on 32 vCPUs (AMD EPYC)."]}}